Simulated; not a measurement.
{"formula": "NbS2F2", "space_group": "P-1", "property": "band gap under pressure", "method": {"name": "r²SCAN+rVV10, from cells of slightly less and more volume with the shape and atoms relaxed, at 0 K", "program": "dft", "known_error": "In our tests of r²SCAN on nine mostly stiff crystals without moments, the gap's dE/d ln V was on average 1.0 eV from the measured one and its dE/dP 7 meV per GPa, though a soft crystal's error per GPa can be many times that."}, "notes": ["Its molecules, chains or layers are only weakly bound to one another, so the modulus, and any slope per GPa, is rough.", "The remaining notes are on the crystal's structure and ground state.", "The gap in r²SCAN+rVV10 is typically 20 to 30% too narrow, by our tests."], "caution": "Some of these results are doubtful; see the notes after them.", "structure": {"cell": {"a": 5.3, "b": 5.846, "c": 6.778, "alpha": 97.71, "beta": 109.86, "gamma": 116.85}, "sites": [["Nb", "2i", 0.1379, 0.2746, 0.5001], ["S", "2i", 0.2032, 0.9199, 0.3135], ["S", "2i", 0.2333, 0.1412, 0.8391], ["F", "2i", 0.2111, 0.6483, 0.6784], ["F", "2i", 0.3615, 0.4991, 0.3215]], "relaxed_in": "r²SCAN+rVV10", "starting_structure": "a guess, made by putting other elements into another crystal's structure, and relaxing or resizing it with learned potentials"}, "values": {"gap_slope_with_pressure_meV_per_GPa": -21.4, "gap_slope_with_log_volume_eV": 0.62, "least_direct_gap_slope_with_log_volume_eV": 0.74, "hydrostatic_bulk_modulus_GPa": 29.1}, "ground_state": {"method": "r²SCAN+rVV10", "program": "dft", "energy_above_hull_meV_per_atom": 14, "band_gap_eV": 1.77, "magnetic_order": "none"}, "notes_on_the_results": {"notes": ["With 2% less and more volume (steps of 0.02 in ln V), and the shape and atoms relaxed, the pressure changes by +0.65 and −0.51 GPa, which is a bulk modulus of 29.1 GPa. Each 1% of volume changes a by 0.19%, b by 0.07% and c by 0.68%, and the angles too.", "The r²SCAN+rVV10 gap changes by −12 meV when squeezed and by +12 meV when stretched, so dE/d ln V is 0.62 eV and dE/dP is −21.4 meV per GPa.", "The least direct gap changes by −15 meV when squeezed and by +14 meV when stretched, so its dE/d ln V is 0.74 eV and its dE/dP is −25.3 meV per GPa.", "A slope of under 1 eV in the volume is within the method's error, so even its sign is unsure."]}, "run_times": {"this_property": ["r²SCAN+rVV10 relaxation in a fixed cell, 11 runs (10 atoms, 280 k-points): from 10 s (1 step) to 28 s (5 steps) on 16 vCPUs (AMD EPYC), summing to 3.6 min.", "r²SCAN+rVV10 single point with band energies, 3 runs (10 atoms): from 7 s (64 k-points, bands at 109 k-points) to 10 s (60 k-points, bands at 111 k-points) on 16 vCPUs (AMD EPYC), summing to 24 s.", "Together these used 65 vCPU-minutes."]}}